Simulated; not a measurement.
{"formula": "SrMnCoAs2", "space_group": "I-4m2", "property": "plasma frequency and Fermi velocity", "method": {"name": "r²SCAN", "program": "The DFT code and BoltzTraP2 26.3.1", "known_error": "In our tests on 28 metals, its plasma frequencies missed the measured ones by 13% in the median and were mostly too high, most of all in the magnets Fe and FeSn, at 1.7 and 2.6 times the measured."}, "notes": ["BoltzTraP2 interpolated the bands from 672 irreducible k-points. The sums over the Fermi surface are at 300 K, without spin–orbit coupling, averaged over magnetic domains. The plasma frequency is Drude's, unscreened. All electrons are taken to have one mean free path λ, which isn't calculated. Correlations that make electrons heavier are left out.", "These are the figures of the magnetic order that is given, and can change much with that order.", "The remaining notes are on the crystal's structure and ground state.", "r²SCAN puts the magnetic metals Cr, Fe and Co too low in energy beside many of their compounds, so one that has been made can seem unstable, most of all where that element is among its competing phases.", "r²SCAN can give a metal moments that are too large, or that the real one lacks, and can choose the wrong order."], "caution": "Some of these results are doubtful; see the notes after them.", "structure": {"cell": {"a": 3.995, "c": 12.791}, "sites": [["Sr", "2a", 0, 0, 0], ["Mn", "2c", 0, 0.5, 0.25], ["Co", "2d", 0, 0.5, 0.75], ["As", "4e", 0, 0, 0.3625]], "relaxed_in": "r²SCAN", "starting_structure": "a calculated one from the Open Quantum Materials Database"}, "values": {"plasma_frequency_eV": 0.66, "rms_fermi_velocity_1e5_m_per_s": 1.62, "resistivity_times_mean_free_path_1e-16_ohm_m2": 222, "lowest_plasma_frequency_eV": 0.59, "highest_plasma_frequency_eV": 0.78, "resistivity_times_mean_free_path_along_best_axis_1e-16_ohm_m2": 209, "resistivity_times_mean_free_path_along_worst_axis_1e-16_ohm_m2": 229}, "ground_state": {"method": "r²SCAN", "program": "dft", "energy_above_hull_meV_per_atom": 47, "magnetic_order": "antiferromagnetic"}, "notes_on_the_results": {"notes": ["The plasma frequency is 0.59 eV in the ab plane and 0.78 along c, with a root mean square of 0.66. On their own k-mesh, these sums have 0.13 states per eV and atom at the Fermi level.", "The resistivity times λ is 229 × 10⁻¹⁶ Ω m² in the ab plane and 209 along c, with a harmonic mean of 222.", "In this method it has few carriers, whose number rests on a slight overlap of the bands, so these figures are only rough.", "The remaining notes are on the crystal's structure and ground state.", "In its magnetic order, a distortion strains the crystal by up to 1.3% and shifts atoms by up to 0.08 Å, which is averaged out in the structure that is given.", "The ground state's bands, in r²SCAN, touch or overlap only slightly, and that functional can close a real gap."]}, "run_times": {"this_property": ["r²SCAN single point with band energies, 8 runs (20 atoms, 288 k-points, spin-polarised): from 1.9 min (bands at 52 k-points) to 4.3 min (bands at 320 k-points) on 16 vCPUs (AMD EPYC), summing to 27 min.", "BoltzTraP2, band interpolation and Boltzmann transport, 4 runs (20 atoms, 12 bands): from 2 s (52 irreducible k-points) to 6 s (672 irreducible k-points) on 4 vCPUs (AMD EPYC), summing to 15 s.", "Together these used 7.3 vCPU-hours."]}}